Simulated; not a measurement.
{"formula": "Sr4BiPI2", "space_group": "P2/m", "property": "effective masses", "method": {"name": "r²SCAN+rVV10 without spin–orbit coupling or phonons, as the bare bands' conductivity masses, averaged over each edge's carriers at 300 K", "program": "The DFT code and BoltzTraP2 26.3.1", "known_error": "Without spin–orbit coupling, masses in compounds of Tl, Pb, Bi, Po or At can be far off, and in our tests on two lead chalcogenides were about four times the measured ones or more."}, "notes": ["A carrier's mass is the harmonic mean over directions.", "The distance to the next band is the least at one k-point, among the states within 0.1 eV of the edge.", "Spin–orbit coupling on its heavy atoms can change the masses markedly.", "The remaining notes are on the crystal's structure and ground state.", "The ground state's two gaps alone don't show whether spin–orbit coupling has inverted the bands.", "Without spin–orbit coupling, the gap in r²SCAN+rVV10 of a compound of Pb, Bi or Po can be far wider than the real one, as it is in PbTe and Bi₂Te₃.", "With spin–orbit coupling a gap in r²SCAN+rVV10 is usually too narrow, unless the bands are inverted, so it needn't be nearer the real one than the gap without."], "structure": {"cell": {"a": 8.156, "b": 4.685, "c": 8.256, "beta": 109.25}, "sites": [["Sr", "2m", 0.2799, 0, 0.7981], ["Sr", "2n", 0.2535, 0.5, 0.2077], ["Bi", "1a", 0, 0, 0], ["P", "1e", 0.5, 0.5, 0], ["I", "1f", 0, 0.5, 0.5], ["I", "1g", 0.5, 0, 0.5]], "relaxed_in": "r²SCAN+rVV10", "starting_structure": "a calculated one from the Alexandria database"}, "values": {"electron_mass_mₑ": 0.43, "electron_masses_by_direction_mₑ": {"along b": 0.39, "along [101]": 0.42, "along [10−1]": 0.49}, "electron_density_of_states_mass_mₑ": 0.82, "effective_density_of_conduction_states_at_300_K_per_cm3": 1.9e+19, "conduction_bottom_at": "Γ", "distance_to_the_next_conduction_band_eV": 0.01, "hole_mass_mₑ": 0.8, "hole_masses_by_direction_mₑ": {"along b": 0.29, "at 10° from [101]": 3.6, "at 11° from [10−1]": 18}, "hole_density_of_states_mass_mₑ": 1.8, "effective_density_of_valence_states_at_300_K_per_cm3": 5.9e+19, "valence_top_at": "Γ", "distance_to_the_next_valence_band_eV": 0.32}, "ground_state": {"method": "r²SCAN+rVV10", "program": "dft", "energy_above_hull_meV_per_atom": 29, "magnetic_order": "none"}, "run_times": {"this_property": ["r²SCAN+rVV10 single point with band energies (8 atoms, 32 k-points, bands at 52 k-points): 20 s on 4 vCPUs (Intel Xeon).", "r²SCAN+rVV10 single point with band energies, 5 runs (8 atoms, 32 k-points): from 9 s (bands at 243 k-points) to 19 s (bands at 320 k-points) on 16 vCPUs (Intel Xeon), summing to 64 s.", "BoltzTraP2, band interpolation and Boltzmann transport (8 atoms, 4 bands, 778 irreducible k-points): 20 s on 4 vCPUs (Intel Xeon).", "Together these used 20 vCPU-minutes."]}}